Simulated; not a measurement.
{"formula": "Cr3IrB3", "space_group": "Cmcm", "property": "orbital make-up of the electronic states", "method": {"name": "r²SCAN, with Löwdin's projections of the states", "program": "our DFT code", "known_error": "In our tests on 61 crystals, our DFT code and VASP agreed within 0.05 eV on a centre and 1 point on a share nine times in ten, but another choice of orbitals often changes a share by 10 to 60% of itself, and typically moves a centre by 0.1 eV, or by 0.3 for an early metal's d and 0.7 for a metal's p."}, "notes": ["Our DFT code projects the states on free atoms' orbitals, made orthogonal by Löwdin's method, and our own script averages over energy, so counts and shares are approximate.", "A shell's centre is the mean energy of the middle 80% of its filled states, over all its element's atoms, and its marks are the means around their 10% and 90% points. Its count includes its share of the bonds, so a formally empty shell has one too.", "Energies are from the Fermi level, and states are counted down to −12 eV, or −17 for Cr 3d and B 2p. A shell may have gaps between its marks, so its centre is a mean and needn't be a level. Weight in a distant band can pull a mark far out, and the centre too.", "Densities of states are of both spins, and are converged to about 5%, except beside narrow peaks and in dips. Those at the Fermi level are averaged over about 0.1 eV, so beside a steep edge they take in its tail.", "The rest of the states lies in shells that aren't named, such as most elements' outer s, or in no orbital, as between the atoms. Most metals' empty p shells aren't projected on, so their neighbours' counts and shares take in part of that weight.", "These states are calculated without spin–orbit coupling, which would split Ir 5d.", "The remaining notes are on the crystal's structure and ground state.", "r²SCAN puts the magnetic metals Cr, Fe and Co too low in energy beside many of their compounds, so one that has been made can seem unstable, most of all where that element is among its competing phases.", "r²SCAN can give a metal moments that are too large, or that the real one lacks, and can choose the wrong order."], "values": {"filled_shells": {"Cr 3d": {"electrons_per_atom": 5.0, "centre_eV": -2.56, "lower_mark_eV": -6.1, "upper_mark_eV": -0.7}, "Ir 5d": {"electrons_per_atom": 7.8, "centre_eV": -4.5, "lower_mark_eV": -7.4, "upper_mark_eV": -1.5}, "B 2p": {"electrons_per_atom": 2.6, "centre_eV": -5.31, "lower_mark_eV": -9.3, "upper_mark_eV": -2.2}}, "states_at_the_fermi_level_per_eV_per_atom": 0.35, "mean_states_per_eV_per_atom_in_ranges_from_the_fermi_level": {"−1.5 to 0 eV": 0.57, "−0.3 to 0 eV": 0.26, "0 to 0.3 eV": 0.49, "0 to 1.5 eV": 0.68}, "shares_at_the_fermi_level_percent": {"Cr 3d": 76, "Ir 5d": 12, "B 2p": 9, "the rest": 4}, "states_at_the_fermi_level_per_eV_per_atom_of_its_element": {"Cr 3d": 0.61, "Ir 5d": 0.28, "B 2p": 0.069}}, "structure": {"cell": {"a": 2.892, "b": 8.418, "c": 11.337}, "sites": [["Cr", "4c", 0, -0.0006, 0.25], ["Cr", "8f", 0, 0.2823, 0.1183], ["Ir", "4a", 0, 0, 0], ["B", "4c", 0, 0.7056, 0.25], ["B", "8f", 0, 0.4136, 0.625]], "relaxed_in": "r²SCAN", "starting_structure": "a guess, made by putting other elements into a known structure and scaling its cell"}, "ground_state": {"method": "r²SCAN", "program": "our DFT code", "energy_above_hull_meV_per_atom": 99, "magnetic_order": "antiferromagnetic"}, "notes_on_the_results": {"notes": ["Within 1.5 eV of the Fermi level the density of states, per eV and atom and averaged over about 0.1 eV, is highest (0.85) at −0.65 eV. Within 1.5 eV of the Fermi level it is lowest (0.24) at −0.20 eV."]}, "run_times": {"this_property": ["Our DFT code, r²SCAN single point with density of states (14 atoms, 507 k-points, 3,456-point k-mesh for the density of states, spin-polarised): 3.3 min on 16 vCPUs (AMD EPYC)."]}}